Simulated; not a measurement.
{"formula": "TlTi5Se8", "space_group": "C2/m", "property": "magnetic moments under pressure", "method": {"name": "r²SCAN, from cells of slightly less and more volume with the shape and atoms relaxed, at 0 K", "program": "dft", "known_error": "In our tests of r²SCAN on three strongly magnetic metals, the net moment's fall with pressure was within 12% of the measured one in two of them, but three times too small in YFe₂, and in 29 crystals whose d ln m/d ln V was 1 or more, another meta-GGA found no magnetic order in half, and typically differed by a factor of two in the rest."}, "notes": ["The values leave out spin–orbit coupling.", "The remaining notes are on the crystal's structure and ground state.", "Without a U, r²SCAN can turn an insulating sulfide or selenide with moments into a metal, as r²SCAN did GaV₄S₈ in our tests, though most such metals had no gap in HSE06 either.", "r²SCAN can give a metal moments that are too large, or that the real one lacks, and can choose the wrong order."], "caution": "Some of these results are doubtful; see the notes after them.", "structure": {"cell": {"a": 18.874, "b": 3.624, "c": 9.179, "beta": 103.95}, "sites": [["Tl", "2a", 0, 0, 0], ["Ti", "2d", 0, 0.5, 0.5], ["Ti", "4i", 0.1505, 0, 0.4894], ["Ti", "4i", 0.2094, 0, 0.8519], ["Se", "4i", 0.0733, 0, 0.674], ["Se", "4i", 0.261, 0, 0.3425], ["Se", "4i", 0.3391, 0, 1.0021], ["Se", "4i", 0.4143, 0, 0.6831]], "relaxed_in": "r²SCAN", "starting_structure": "a measured one from the Crystallography Open Database"}, "values": {"log_moment_slope_with_log_volume": null, "hydrostatic_bulk_modulus_GPa": 53.2}, "ground_state": {"method": "r²SCAN", "program": "dft", "energy_above_hull_meV_per_atom": 0, "magnetic_order": "ferromagnetic", "kind_of_order_is_decided_in_this_method": false}, "notes_on_the_results": {"notes": ["With 2% less and more volume (steps of 0.02 in ln V), and the shape and atoms relaxed, in the same magnetic order, the pressure changes by +1.14 and −0.99 GPa, which is a bulk modulus of 53.2 GPa. Each 1% of volume changes a by 0.35%, b by 0.29% and c by 0.39%, and the angles too.", "The integral of the spin density's size, which is 0.34 μB per atom, changes by −2.13% when squeezed and by +4.27% when stretched. Those make no single slope, as where the spin state changes. The squeezed side alone gives a d ln m/d ln V of 1.07 and the stretched side 2.13, and neither counts as a result.", "The remaining notes are on the crystal's structure and ground state.", "The magnetic order is undecided, since the lowest states are too close to rank with confidence."]}, "run_times": {"this_property": ["r²SCAN relaxation in a fixed cell, 7 runs (14 atoms, 360 k-points, spin-polarised): from 59 s (3 steps) to 2.5 min (4 steps) on 16 vCPUs, summing to 11 min."]}}